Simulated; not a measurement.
{"material": "Fm-3m Ir₂P(100) on P-6m2 MoP(0001)", "family": "joints between two conductors", "design": {"substrate": "MoP", "film": "Ir2P", "fit": 1}, "method": "One abrupt interface between two stoichiometric slabs in vacuum, at 0 K, with the film strained to the substrate. Indices are on the axes of each space group's standard setting. Each crystal was relaxed beforehand in r²SCAN+rVV10 in VASP. The learned potential PET-MAD ranked its faces and endings, and with D3 chose the arrangement, and but for magnetic metals and some other magnets set the film's thinning and inner displacements and each slab's far face, which DFT holds as they are. r²SCAN+rVV10 in our DFT code (PAW, 480 eV, dipole correction) relaxed up to 6 Å on each side of the interface, and the same atoms of each slab alone, for up to three pairs of endings. The values are those of the pair with the highest work of separation less the cost of its two cuts, which is the potential's less what the bare slabs gain in DFT.", "check_against_measurements": {"summary": "The works were compared with published values for 30 pairs. The 6 pairs of solid elements, whose values rest on estimated surface energies, were 0.27 J/m² off (root mean square), but the 24 of a metal on a carbide, nitride or boride, mostly measured as liquid drops and then raised by 28% (the median by which the solid metals' calculated surface energies exceed their liquids' measured surface tensions), were 1.3 J/m² too high on average, and their differences hardly beat predicting none (1.15 against 1.26 J/m²). The work functions of 41 faces, nearly all of elements, were 0.31 eV off, and 0.11 eV too low on average. Works between other compounds, and the distance, are unchecked. About a fifth of the library was added after this comparison: most of its magnets, ordered alloys and semimetals, every crystal of over 24 atoms, and those with Pr, Nd or a noble gas.", "properties": {"work of separation": {"bar": "missed, with an error in a change of 1.18 J/m², against a bar of 0.45 and 1.44 for predicting no change", "least_change_taken_as_resolved": "1.45 J/m²"}, "contact potential": {"bar": "missed, with an error in a change of 0.41 eV, against a bar of 0.30 and 0.82 for predicting no change", "least_change_taken_as_resolved": "0.45 eV"}}}, "warnings": ["Nothing tests how far the two crystals would react in time, or whether this interface could be grown. Other faces, endings or oxygen contents can give very different values."], "caution": "Some of these results are doubtful; see the notes after them.", "substrate": {"formula": "MoP", "space_group": "P-6m2", "lattice_lengths_A": [3.229, 3.229, 3.18], "face": "(0001)", "cells_in_the_ending": 1, "outer_planes_before_relaxing": "Mo, P at 1.6 Å", "on_the_relaxed_bare_face": "each element's outermost atom lies at a depth of 0.0 Å for Mo and 1.4 Å for P", "bare_work_function_eV": 4.25}, "film": {"formula": "Ir2P", "space_group": "Fm-3m", "lattice_lengths_A": [5.531, 5.531, 5.531], "face": "(100)", "cells_in_the_ending": 1, "outer_planes_before_relaxing": "Ir₂, P at 1.4 Å, Ir₂ at 2.8 Å", "on_the_relaxed_bare_face": "each element's outermost atom lies at a depth of 0.0 Å for Ir and 1.1 Å for P", "note": "The lattice lengths are the unstrained crystal's, and the bare levels the strained film's.", "bare_work_function_eV": 5.35}, "fit": "3 cells of Ir₂P(100) on 5 of MoP(0001), with [001] along [1-100], in 45.2 Å² and 85 atoms; the film is strained by +1.1% and −2.7% in the plane and +0.4% along its normal", "values": {"work_of_separation_J_per_m2": 6.21, "shortest_distance_across_A": 2.54, "contact_potential_eV": 1.11}, "standard_errors": {}, "definitions": {"work_of_separation_J_per_m2": "The energy to part the interface into two relaxed slabs, with the film still strained.", "shortest_distance_across_A": "The shortest distance between an atom of the substrate and one of the film.", "contact_potential_eV": "The film's work function less the substrate's, on the bare faces that join."}, "search": ["the learned potential PET-MAD, with D3's dispersion, relaxed 32 placings of 4 pairs of endings, and has a work of separation of 6.39 J/m² for this one", "MoP ends, before relaxing and in one cell of its face, in Mo, P at 1.6 Å", "Ir₂P ends, before relaxing and in one cell of its face, in Ir₂, P at 1.4 Å, Ir₂ at 2.8 Å"], "other_endings": [], "bonding": "shortest distance across 2.54 Å (Ir–Mo, the film's atom first); contacts within 1.17 times their covalent radii and 0.7 Å of both atoms' shortest: Ir–Mo 35.4 per nm² at 2.54–2.86 Å", "structure": {"cell_A": [[0.0, 5.593, 0.0], [-8.073, -2.797, 0.0], [0.0, 0.0, 40.32]], "symbols": "P Mo P Mo P Mo P Mo P Mo P Mo P Mo P Mo P Mo P Mo P Mo P Mo P Mo P Mo P Mo P Mo P Mo P Mo P Mo P Mo P Ir Ir P Ir Ir P Ir Ir P Ir Ir P Ir Ir P Ir Ir P Ir Ir P Ir Ir P Ir Ir P Ir Ir P Ir Ir P Ir Ir P Ir Ir P Ir Ir P Ir Ir", "substrate_atoms": 40, "positions_from_the_learned_potential_A": [[-6.46, 1.86, 7.41], [-6.46, -0.0, 9.0], [-6.46, 1.86, 10.59], [-6.46, 0.0, 12.19], [-6.44, 1.86, 13.76], [-6.44, -0.01, 15.33], [-6.49, 1.85, 16.9], [-6.54, -0.03, 18.43], [-3.23, 1.86, 7.41], [-3.23, -0.0, 9.0], [-3.23, 1.86, 10.59], [-3.23, 0.0, 12.19], [-3.24, 1.86, 13.78], [-3.23, 0.01, 15.4], [-3.27, 1.89, 17.07], [-2.93, -0.02, 18.66], [-4.84, -0.93, 7.41], [-4.84, 2.79, 9.0], [-4.84, -0.93, 10.59], [-4.84, 2.8, 12.19], [-4.83, -0.94, 13.78], [-4.84, 2.8, 15.4], [-4.8, -0.91, 17.07], [-5.15, 2.78, 18.66], [-8.07, -0.93, 7.41], [-0.0, 5.59, 9.0], [-8.07, -0.93, 10.59], [0.0, 0.0, 12.19], [-8.07, -0.92, 13.76], [-8.07, -2.8, 15.33], [-8.07, -0.95, 16.9], [-0.0, 5.55, 18.51], [-1.61, 4.66, 7.41], [-1.62, 2.79, 9.0], [-1.61, 4.66, 10.59], [-1.61, 2.8, 12.19], [-1.63, 4.66, 13.77], [-1.63, 2.79, 15.33], [-1.59, 4.64, 16.89], [-1.53, 2.78, 18.43], [-0.01, 0.03, 32.91], [-1.35, 1.42, 31.64], [-6.73, -1.37, 31.64], [-5.39, 2.83, 30.26], [-6.73, -1.37, 28.87], [-6.73, 1.43, 28.87], [-0.01, 0.03, 27.5], [-6.73, 1.43, 26.11], [-6.73, -1.37, 26.11], [-5.39, 2.83, 24.73], [-6.73, -1.37, 23.34], [-1.35, 1.43, 23.34], [-0.01, 0.02, 21.97], [-6.7, 1.48, 20.54], [-6.7, -1.42, 20.56], [-5.39, 0.03, 32.91], [-6.73, 1.42, 31.64], [-4.04, 1.42, 31.64], [-2.7, 0.03, 30.26], [-4.04, 1.43, 28.87], [-4.04, -1.37, 28.87], [-5.39, 0.03, 27.5], [-4.04, -1.37, 26.11], [-4.04, 1.43, 26.11], [-2.69, 0.03, 24.73], [-4.04, 1.43, 23.36], [-6.73, 1.42, 23.33], [-5.38, 0.02, 21.96], [-4.04, -1.38, 20.58], [-4.05, 1.41, 20.58], [-2.7, 2.82, 32.91], [-4.04, -1.37, 31.64], [-1.35, 4.22, 31.64], [-0.01, 2.83, 30.26], [-1.35, 4.22, 28.87], [-1.35, 1.43, 28.87], [-2.7, 2.83, 27.5], [-1.35, 1.43, 26.11], [-1.35, 4.22, 26.11], [-0.01, 2.83, 24.72], [-1.35, 4.22, 23.34], [-4.04, -1.37, 23.36], [-2.71, 2.82, 21.96], [-1.39, 1.38, 20.56], [-1.38, 4.28, 20.54]], "relaxed_positions_A": [[-6.46, 1.86, 7.41], [-6.46, -0.0, 9.0], [-6.46, 1.86, 10.59], [-6.46, 0.0, 12.19], [-6.45, 1.86, 13.77], [-6.43, -0.01, 15.33], [-6.49, 1.84, 16.9], [-6.58, -0.04, 18.42], [-3.23, 1.86, 7.41], [-3.23, -0.0, 9.0], [-3.23, 1.86, 10.59], [-3.23, 0.0, 12.19], [-3.25, 1.86, 13.78], [-3.23, 0.02, 15.4], [-3.28, 1.91, 17.08], [-2.92, -0.01, 18.62], [-4.84, -0.93, 7.41], [-4.84, 2.79, 9.0], [-4.84, -0.93, 10.59], [-4.84, 2.8, 12.19], [-4.83, -0.93, 13.78], [-4.84, 2.81, 15.4], [-4.79, -0.89, 17.08], [-5.16, 2.79, 18.62], [-8.07, -0.93, 7.41], [-0.0, 5.59, 9.0], [-8.07, -0.93, 10.59], [0.0, 0.0, 12.19], [-8.07, -0.92, 13.76], [-8.07, -2.8, 15.32], [-8.08, -0.97, 16.87], [0.0, 5.58, 18.5], [-1.61, 4.66, 7.41], [-1.62, 2.79, 9.0], [-1.61, 4.66, 10.59], [-1.61, 2.8, 12.19], [-1.63, 4.66, 13.77], [-1.64, 2.78, 15.33], [-1.58, 4.64, 16.89], [-1.5, 2.76, 18.42], [-0.0, 0.02, 32.92], [-1.35, 1.42, 31.65], [-6.73, -1.38, 31.65], [-5.38, 2.82, 30.27], [-6.73, -1.38, 28.88], [-6.73, 1.42, 28.88], [-0.0, 0.02, 27.51], [-6.73, 1.42, 26.12], [-6.73, -1.38, 26.12], [-5.39, 2.82, 24.73], [-6.73, -1.38, 23.34], [-1.34, 1.43, 23.34], [-0.0, 0.01, 21.96], [-6.71, 1.48, 20.51], [-6.71, -1.4, 20.57], [-5.38, 0.02, 32.92], [-6.73, 1.42, 31.65], [-4.04, 1.42, 31.65], [-2.69, 0.02, 30.27], [-4.04, 1.42, 28.88], [-4.04, -1.38, 28.88], [-5.38, 0.02, 27.51], [-4.04, -1.38, 26.12], [-4.04, 1.42, 26.12], [-2.68, 0.02, 24.72], [-4.04, 1.43, 23.36], [-6.73, 1.4, 23.32], [-5.36, 0.01, 21.94], [-4.03, -1.38, 20.57], [-4.05, 1.41, 20.57], [-2.69, 2.81, 32.92], [-4.04, -1.38, 31.65], [-1.35, 4.21, 31.65], [0.0, 2.82, 30.27], [-1.35, 4.21, 28.88], [-1.35, 1.42, 28.88], [-2.69, 2.82, 27.51], [-1.35, 1.42, 26.12], [-1.35, 4.22, 26.12], [-0.0, 2.82, 24.73], [-1.35, 4.21, 23.32], [-4.04, -1.37, 23.36], [-2.72, 2.81, 21.94], [-1.37, 1.41, 20.56], [-1.38, 4.29, 20.5]], "largest_force_eV_per_A": 0.032}, "notes_on_the_results": {"warnings": ["Alone, the slab of Ir₂P has rearranged, moving an atom of Ir by 1.4 Å. Its bare levels are that slab's, and the work is measured against it."]}, "run_times": ["structure search with the learned potential PET-MAD and D3 (85 atoms): 193 s on 16 vCPUs (AMD EPYC).", "r²SCAN+rVV10 relaxation of a slab in our DFT code, 3 runs (40 to 85 atoms): 62 to 109 s each on 16 vCPUs (AMD EPYC, Intel Xeon).", "r²SCAN+rVV10 single point of a slab in our DFT code, 3 runs (40 to 85 atoms): 26 to 103 s each on 16 vCPUs (AMD EPYC)."]}